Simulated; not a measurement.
{"formula": "Ca2NiTe4O10Cl2", "space_group": "P-1", "property": "lattice thermal conductivity", "of": {"temperature_K": 300}, "method": {"name": "the phonons' Boltzmann equation with three-phonon, four-phonon and isotope scattering but none by spins, and wave-like tunnelling between branches, on forces from r²SCAN+U", "program": "The DFT code, phono3py 4.13 and FourPhonon 1.3, with our own scripts for the force constants", "known_error": "In our test of r²SCAN near 300 K on 44 crystals that are bonded in three dimensions, it lay typically 13% above single crystals' measured values and 50% above polycrystals', and one in ten was off by a factor of 2. None of those was a metal or a magnet, or held hydrogen."}, "notes": ["The crystal is taken as perfectly ordered, and any mixing of its elements on one kind of site, as in a solid solution, would usually lower the conductivity, and greatly if their masses differ widely.", "The conductivity is a mean over directions, for the perfect lattice as it is at 0 K, whether or not that survives to this temperature.", "The force constants were fitted to the forces in 142 randomly displaced supercells, with Born charges found by perturbation theory with PBEsol+U, on the crystal as relaxed in that, with a U of 6.2 eV on Ni.", "The forces are those of the ferromagnetic state that was calculated, at 0 K. Heat that the spins carry is left out, and so is their scattering of phonons. That scattering would lower the lattice's part, above all where the spins are disordered. In our test at 300 K, MnF₂, MnO and MnTe, and NiO and Fe₂O₃ with a U, came out at 0.7 to 1.4 times their measured conductivities, but Cr₂O₃ at 3.4 times.", "The strongest bonds set the cubic forces' share, which says little of a loosely held atom.", "The carriers' medians are weighted by the heat that each mode carries, and that of the free path needn't be the product of the other two. These medians follow whichever modes still carry the heat, so more scattering can raise them.", "The carriers' speed along a direction is only its part that way, and the figures that name no direction are of the mean.", "Branches are counted from the lowest at each wavevector.", "The phonons' mesh has 315 wavevectors, and a listed mode's share of the heat is that of all its equivalent wavevectors together. The modes nearest Γ also stand for the longer waves that the mesh misses, so their shares, and those of the lowest frequencies, depend on the mesh. The four-phonon rates are sampled at random, so the lifetime and share of a mode that is scattered mostly that way can be far off.", "Tunnelling between branches is in the conductivity, and is left out of the shares of the heat and of the medians.", "An element's sites are numbered in the order in which the structure lists them.", "The heat capacity and the diffusivity too are the vibrations' alone.", "Wavevectors q are in the reciprocal axes of the conventional cell.", "The values leave out spin–orbit coupling.", "The remaining notes are on the crystal's structure and ground state.", "In our tests on oxides of divalent Mn or Ni, the gap in r²SCAN with a U was mostly too narrow, by up to 1.8 eV.", "r²SCAN+U can choose the wrong magnetic order, or give one to a crystal that really has none."], "caution": "The crystal's structure or ground state is in some doubt; see the notes after the results.", "structure": {"cell": {"a": 5.497, "b": 7.191, "c": 8.737, "alpha": 70.41, "beta": 79.45, "gamma": 77.47}, "sites": [["Ca", "2i", 0.1688, 0.0995, 0.6052], ["Ni", "1a", 0, 0, 0], ["Te", "2i", 0.3903, 0.1811, 0.1095], ["Te", "2i", 0.3895, 0.5856, 0.6484], ["Cl", "2i", 0.1125, 0.6372, 0.1437], ["O", "2i", 0.1117, 0.0556, 0.1849], ["O", "2i", 0.1669, 0.7972, 0.5394], ["O", "2i", 0.3321, 0.3991, 0.5246], ["O", "2i", 0.3501, 0.0438, 0.8728], ["O", "2i", 0.4503, 0.1797, 0.3236]], "relaxed_in": "r²SCAN+U (U = 2.4 eV on Ni)", "starting_structure": "a calculated one from the Open Quantum Materials Database"}, "values": {"conductivity_W_per_m_K": 1.4, "conductivity_by_axis_W_per_m_K": {"a": 1.7, "b": 1.4, "c": 1.6}, "principal_conductivities_W_per_m_K": [0.87, 1.5, 1.9], "isotopically_pure_conductivity_W_per_m_K": 1.4, "conductivity_in_100_nm_grains_W_per_m_K": 1.3, "conductivity_by_axis_within_one_100_nm_grain_W_per_m_K": {"a": 1.5, "b": 1.3, "c": 1.4}, "frequency_below_which_heat_is_carried_in_100_nm_grains_cm-1": {"50%": 55, "90%": 307}, "percent_of_heat_by_the_lowest_three_branches_in_100_nm_grains": 53, "lattice_thermal_diffusivity_mm2_per_s": 0.72, "isochoric_heat_capacity_MJ_per_m3_K": 2.01, "heat_carriers": {"median_free_path_nm": 6.7, "median_speed_km_per_s": 2.0, "median_lifetime_ps": 3.6, "percent_of_heat_capacity_that_carries_half_the_heat": 1.6}, "heat_carriers_along_the_best_direction": {"median_speed_km_per_s": 1.5, "median_lifetime_ps": 3.0, "percent_of_heat_capacity_that_carries_half_the_heat": 1.4}, "heat_carriers_along_the_worst_direction": {"median_speed_km_per_s": 1.3, "median_lifetime_ps": 5.0, "percent_of_heat_capacity_that_carries_half_the_heat": 0.43}, "frequency_below_which_heat_is_carried_cm-1": {"50%": 47, "90%": 282}, "percent_of_heat_by_frequency_cm-1": {"0 to 50": 53, "50 to 100": 21, "100 to 150": 7, "150 to 200": 4, "200 to 250": 4, "250 to 300": 2, "300 to 350": 3, "350 to 400": 2, "over 400": 4}, "percent_of_heat_by_branch": {"1": 19, "2": 23, "3": 18, "4": 5, "5": 3, "6": 3, "7 to 57": 30}, "modes_that_carry_the_most_heat": [{"branch": 3, "at": "q = (1/9, 0, 0)", "equivalent_wavevectors": 2, "frequency_cm-1": 32, "speed_km_per_s": 4.6, "lifetime_ps": 15, "percent_of_heat": 4.0}, {"branch": 2, "at": "q = (1/9, 0, 0)", "equivalent_wavevectors": 2, "frequency_cm-1": 19, "speed_km_per_s": 2.6, "lifetime_ps": 31, "percent_of_heat": 2.8}, {"branch": 2, "at": "q = (0, 1/7, 0)", "equivalent_wavevectors": 2, "frequency_cm-1": 19, "speed_km_per_s": 2.6, "lifetime_ps": 28, "percent_of_heat": 2.4}, {"branch": 3, "at": "q = (0, 1/7, 0)", "equivalent_wavevectors": 2, "frequency_cm-1": 27, "speed_km_per_s": 3.6, "lifetime_ps": 13, "percent_of_heat": 2.2}, {"branch": 1, "at": "q = (1/9, 1/7, 0)", "equivalent_wavevectors": 2, "frequency_cm-1": 19, "speed_km_per_s": 2.0, "lifetime_ps": 31, "percent_of_heat": 1.6}, {"branch": 3, "at": "q = (0, 0, 1/5)", "equivalent_wavevectors": 2, "frequency_cm-1": 29, "speed_km_per_s": 3.3, "lifetime_ps": 9.4, "percent_of_heat": 1.5}, {"branch": 1, "at": "q = (0, 1/7, 0)", "equivalent_wavevectors": 2, "frequency_cm-1": 14, "speed_km_per_s": 2.4, "lifetime_ps": 20, "percent_of_heat": 1.4}, {"branch": 2, "at": "q = (0, 1/7, 1/5)", "equivalent_wavevectors": 2, "frequency_cm-1": 24, "speed_km_per_s": 2.6, "lifetime_ps": 15, "percent_of_heat": 1.4}], "heat_capacity_weighted_anharmonic_linewidth_percent_of_frequency": 3.6, "cubic_forces_at_classical_thermal_displacements_percent_of_harmonic": 15, "four_phonon_percent_of_heat_carrying_phonons_scattering": 15, "tunnelling_percent_of_conductivity": 24}, "ground_state": {"method": "r²SCAN+U", "program": "dft", "energy_above_hull_meV_per_atom": 0, "magnetic_order": "ferromagnetic", "kind_of_order_is_decided_in_this_method": false}, "notes_on_the_results": {"notes": ["The direction of the lowest principal value lies 35° from the normal to a and c.", "The conductivity would be 16% higher without four-phonon scattering, and unchanged in the relaxation-time approximation.", "Our own correction for the longest sound waves, which phono3py's mesh samples poorly, gives 10% of the conductivity.", "The grains' walls are taken to scatter every phonon. The conductivity in grains includes 0.35 W/(m K) of tunnelling, which was calculated again with the walls' scattering added to the modes' widths. The values by axis within one grain include tunnelling.", "Tunnelling isn't calculated again for the mean values without four-phonon scattering and with one isotope of each element, but is held at 0.34 W/(m K).", "By the fitted force constants, the lowest optical mode at Γ is 58 cm⁻¹, with 64% of its kinetic energy on Cl, 18% on O (14% on O1) and 17% on Te (11% on Te1); and the lowest mode of the waves that double the cell, at q = (0, 1/2, 1/2), is 37 cm⁻¹, with 62% of its kinetic energy on Te (36% on Te1 and 26% on Te2), 14% on O and 12% on Cl. Under 40 cm⁻¹ the fit can be off by tens of cm⁻¹, and can hide a weak instability. A mode can be low because its atoms are heavy, so these shares needn't show which atom is held most loosely.", "A separate calculation of its harmonic spectrum, by frozen waves, found no imaginary mode at its own wavevectors.", "The remaining notes are on the crystal's structure and ground state.", "The magnetic order is undecided, since the lowest states are too close to rank with confidence.", "The gap depends on the order: in r²SCAN+U and on the same k-points, another state, with opposed spins and no net moment, has a gap that is 0.14 eV wider."]}, "run_times": {"this_property": ["Drawing of randomly displaced supercells: 3 s on 4 vCPUs (AMD EPYC).", "r²SCAN+U single point, 146 runs (spin-polarised): from 9 s (76 atoms, 2 k-points) to 61 s (95 atoms, 4 k-points) on 16 vCPUs (AMD EPYC), summing to 64 min.", "PBEsol+U single point, 2 runs (19 atoms, spin-polarised): 10 s (45 k-points) and 19 s (120 k-points) on 16 vCPUs (AMD EPYC).", "PBEsol+U relaxation (19 atoms, 45 k-points, spin-polarised, 8 steps): 24 s on 16 vCPUs (AMD EPYC).", "PBEsol+U single point with band energies, 4 runs (19 atoms, 120 k-points, spin-polarised): from 21 s (bands at 15 k-points) to 36 s (bands at 102 k-points) on 16 vCPUs (AMD EPYC), summing to 1.9 min.", "PBEsol+U DFPT permittivity and Born charges with their ground state (19 atoms, 45 k-points, further k-points of its own for the field's response, spin-polarised): 2.0 min on 16 vCPUs (AMD EPYC).", "phono3py and FourPhonon, phonon Boltzmann transport with three-phonon scattering and randomly sampled four-phonon processes, after a fit of force constants to given forces (19 atoms, 315 three-phonon q-points): 16 min on 16 vCPUs (AMD EPYC).", "Together these used 23 vCPU-hours."]}}